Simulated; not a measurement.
{"formula": "Ag3Bi3InSe8", "space_group": "R-3m", "property": "orbital make-up of the electronic states", "method": {"name": "r²SCAN+rVV10, with Löwdin's projections of the states", "program": "our DFT code", "known_error": "In our tests on 61 crystals, our DFT code and VASP agreed within 0.05 eV on a centre and 1 point on a share nine times in ten, but another choice of orbitals often changes a share by 10 to 60% of itself, and typically moves a centre by 0.1 eV, or by 0.3 for an early metal's d and 0.7 for a metal's p."}, "notes": ["Our DFT code projects the states on free atoms' orbitals, made orthogonal by Löwdin's method, and our own script averages over energy, so counts and shares are approximate.", "A shell's centre is the mean energy of the middle 80% of its filled states, over all its element's atoms, and its marks are the means around their 10% and 90% points. Its count includes its share of the bonds, so a formally empty shell has one too.", "Energies are from the Fermi level, and states are counted down to −12 eV, or −17 for Bi 6s, Bi 6p, In 5s, In 5p and Se 4p. A shell may have gaps between its marks, so its centre is a mean and needn't be a level. Weight in a distant band can pull a mark far out, and the centre too.", "Densities of states are of both spins, and are converged to about 5%, except beside narrow peaks and in dips. Those at the Fermi level are averaged over about 0.1 eV, so beside a steep edge they take in its tail.", "The rest of the states lies in shells that aren't named, such as most elements' outer s, or in no orbital, as between the atoms. Most metals' empty p shells aren't projected on, so their neighbours' counts and shares take in part of that weight.", "These states are calculated without spin–orbit coupling, which would split Bi 6p, In 5p and Se 4p."], "values": {"filled_shells": {"Ag 4d": {"electrons_per_atom": 9.8, "centre_eV": -3.73, "lower_mark_eV": -4.7, "upper_mark_eV": -2.1}, "Bi 6s": {"electrons_per_atom": 1.9, "centre_eV": -10.53, "lower_mark_eV": -13.9, "upper_mark_eV": -4.3}, "Bi 6p": {"electrons_per_atom": 2.3, "centre_eV": null, "lower_mark_eV": null, "upper_mark_eV": -1.3}, "In 5s": {"electrons_per_atom": 1.0, "centre_eV": -5.89, "lower_mark_eV": -12.1, "upper_mark_eV": -3.8}, "In 5p": {"electrons_per_atom": 1.7, "centre_eV": null, "lower_mark_eV": null, "upper_mark_eV": -1.7}, "Se 4p": {"electrons_per_atom": 4.6, "centre_eV": -2.68, "lower_mark_eV": -5.2, "upper_mark_eV": -0.7}}, "states_at_the_fermi_level_per_eV_per_atom": 0.28, "mean_states_per_eV_per_atom_in_ranges_from_the_fermi_level": {"−1.5 to 0 eV": 0.64, "−0.3 to 0 eV": 0.32, "0 to 0.3 eV": 0.2, "0 to 1.5 eV": 0.082}, "shares_at_the_fermi_level_percent": {"Se 4p": 71, "Ag 4d": 13, "Bi 6s": 9, "Bi 6p": 4, "the rest": 3}, "states_at_the_fermi_level_per_eV_per_atom_of_its_element": {"Ag 4d": 0.19, "Bi 6s": 0.12, "Bi 6p": 0.051, "In 5s": 0.008, "In 5p": 0.012, "Se 4p": 0.37}}, "structure": {"cell": {"a": 8.155, "c": 19.517}, "sites": [["Ag", "9d", 0.5, 0, 0.5], ["Bi", "9e", 0.5, 0, 0], ["In", "3a", 0, 0, 0], ["Se", "6c", 0, 0, 0.245], ["Se", "18h", 0.1586, 0.8414, 0.0848]], "relaxed_in": "r²SCAN+rVV10", "starting_structure": "a calculated one from the Alexandria database"}, "ground_state": {"method": "r²SCAN+rVV10", "program": "our DFT code", "energy_above_hull_meV_per_atom": 15, "magnetic_order": "none"}, "notes_on_the_results": {"notes": ["Part of Bi 6p lies far down, among the s bands, which pull its lower mark down to −11.1 eV, and can pull its centre too, which comes out at −4.10 eV, so neither is given as a value.", "Part of In 5p lies far down, among the s bands, which pull its lower mark down to −13.4 eV, and can pull its centre too, which comes out at −6.12 eV, so neither is given as a value.", "Within 1.5 eV of the Fermi level the density of states, per eV and atom and averaged over about 0.1 eV, is highest (0.84) at −1.05 eV. Unaveraged, it is under 0.002, as in a gap or a very light band, from about +0.44 to +0.99 eV.", "The remaining notes are on the crystal's structure and ground state.", "The ground state's Fermi level lies about 0.4 eV below a gap of about 0.5 eV, with 1 hole between them for every 15 atoms."]}, "run_times": {"this_property": ["Our DFT code, r²SCAN+rVV10 single point with density of states (15 atoms, 6×6×6 k-mesh, 10×10×10 k-mesh for the density of states): 82 s on 16 vCPUs (Intel Xeon)."]}}